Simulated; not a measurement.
{"formula": "Ca2AgSi3", "space_group": "Fmmm", "property": "electric field gradients and quadrupole couplings", "method": {"name": "r²SCAN", "program": "dft", "known_error": "In our tests on 74 crystals, 83 quadrupole couplings of various elements lay typically 10% from the measured ones, and within 25% four times in five, though small ones can be far off."}, "notes": ["The gradients are for atoms at rest. Vzz is the tensor's principal value of largest size. A coupling is the size of eQVzz/h, for the isotope's tabulated quadrupole moment Q (Stone, IAEA, INDC(NDS)-0833, 2021). A site's number counts its element's sites in the structure's order."], "caution": "Some of these results are doubtful; see the notes after them.", "values": {"sites": {"Ca1": {"Vzz_1e21_V_per_m2": 0.15, "asymmetry": 0.14, "Vzz_axis": "along c", "isotope": "43Ca", "quadrupole_coupling_size_MHz": 0.149, "highest_NQR_line_MHz": 0.032}, "Ca2": {"Vzz_1e21_V_per_m2": 0.07, "asymmetry": 0.25, "Vzz_axis": "along b", "isotope": "43Ca", "quadrupole_coupling_size_MHz": 0.065, "highest_NQR_line_MHz": 0.014}, "Ag": {"Vzz_1e21_V_per_m2": 14.7, "asymmetry": 0.05}, "Si1": {"Vzz_1e21_V_per_m2": 1.33, "asymmetry": 0.49}, "Si2": {"Vzz_1e21_V_per_m2": -1.3, "asymmetry": 0.64}}}, "structure": {"cell": {"a": 8.295, "b": 8.657, "c": 14.352}, "sites": [["Ca", "8f", 0.25, 0.25, 0.25], ["Ca", "8h", 0, 0.2473, 0], ["Ag", "8i", 0, 0, 0.3334], ["Si", "8i", 0, 0, 0.162], ["Si", "16n", 0.244, 0, 0.0809]], "relaxed_in": "r²SCAN", "starting_structure": "a measured one from the Crystallography Open Database"}, "ground_state": {"method": "r²SCAN", "program": "dft", "energy_above_hull_meV_per_atom": 0, "magnetic_order": "none"}, "notes_on_the_results": {"notes": ["At Ca1, a coarser mesh of k-points changes the gradient by 5%.", "At Ca2, a coarser mesh of k-points changes the gradient by 8%.", "At Ag, Si1 and Si2, a coarser mesh of k-points may change the gradient by up to a quarter, or by 0.04 × 10²¹ V/m² where it is small."]}, "run_times": {"this_property": ["r²SCAN single point with electric field gradients, 2 runs (12 atoms): 6 s (360 k-points) and 7 s (864 k-points) on 16 vCPUs (AMD EPYC)."]}}